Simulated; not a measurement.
{"formula": "HfSi2", "space_group": "P6_222", "property": "plasma frequency and Fermi velocity", "method": {"name": "r²SCAN", "program": "The DFT code and BoltzTraP2 26.3.1", "known_error": "In our tests on 28 metals, its plasma frequencies missed the measured ones by 13% in the median and were mostly too high, most of all in the magnets Fe and FeSn, at 1.7 and 2.6 times the measured."}, "notes": ["BoltzTraP2 interpolated the bands from 126 irreducible k-points. The sums over the Fermi surface are at 300 K, without spin–orbit coupling. The plasma frequency is Drude's, unscreened. All electrons are taken to have one mean free path λ, which isn't calculated. Correlations that make electrons heavier are left out."], "caution": "The crystal's structure or ground state is in some doubt; see the notes after the results.", "values": {"plasma_frequency_eV": 5.37, "rms_fermi_velocity_1e5_m_per_s": 7.32, "resistivity_times_mean_free_path_1e-16_ohm_m2": 12.9, "lowest_plasma_frequency_eV": 4.79, "highest_plasma_frequency_eV": 5.63, "resistivity_times_mean_free_path_along_best_axis_1e-16_ohm_m2": 11.5, "resistivity_times_mean_free_path_along_worst_axis_1e-16_ohm_m2": 17.0}, "measured": ["Measured on HfSi2 (Cmcm): plasma energy 1.5 eV (Drude parameters from optical data collated by Nava et al.)."], "structure": {"cell": {"a": 4.935, "c": 6.83}, "sites": [["Hf", "3c", 0.5, 0, 0], ["Si", "6i", 0.1585, 0.317, 0]], "relaxed_in": "r²SCAN", "starting_structure": "a calculated one from the Alexandria database"}, "ground_state": {"method": "r²SCAN", "program": "dft", "energy_above_hull_meV_per_atom": 112, "magnetic_order": "none"}, "notes_on_the_results": {"notes": ["The plasma frequency is 5.63 eV in the ab plane and 4.79 along c, with a root mean square of 5.37. On their own k-mesh, these sums have 0.33 states per eV and atom at the Fermi level.", "The resistivity times λ is 11.5 × 10⁻¹⁶ Ω m² in the ab plane and 17.0 along c, with a harmonic mean of 12.9.", "The remaining notes are on the crystal's structure and ground state.", "Another structure of this formula, a measured one (COD 1538646) in space group Cmcm, lies 102 meV per atom below the crystal."]}, "run_times": {"this_property": ["r²SCAN single point with band energies, 2 runs (9 atoms, 384 k-points): 22 s (bands at 56 k-points) and 31 s (bands at 126 k-points) on 4 vCPUs (AMD EPYC).", "r²SCAN single point with band energies (9 atoms, 384 k-points, bands at 320 k-points): 20 s on 16 vCPUs (AMD EPYC).", "BoltzTraP2, band interpolation and Boltzmann transport, 2 runs (9 atoms, 4 bands): 5 s (56 irreducible k-points) and 6 s (126 irreducible k-points) on 4 vCPUs (AMD EPYC).", "Together these used 9.6 vCPU-minutes."]}}